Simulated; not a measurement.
{"formula": "OsTe2", "space_group": "Pnnm", "property": "elastic stiffness", "method": {"name": "r²SCAN, from the stresses under strains of about 1% with the atoms relaxed, at 0 K", "program": "dft", "known_error": "In our tests of r²SCAN on semiconductors and insulators without moments, the bulk modulus was typically 6% from the measured one (167 crystals), and the shear modulus 4%, mostly too high (57)."}, "notes": ["The constants are the independent ones, in Voigt's notation, with x along a and y in the plane of a and b.", "The first three moduli are a polycrystal's, as Hill's means of Reuss's and Voigt's bounds, and they give the sound speeds and the Debye temperature. The hydrostatic bulk modulus is a single crystal's, in the limit of zero pressure. The minimum conductivity is Cahill's estimate of what vibrations alone would carry in the same solid fully disordered, at high temperature, and isn't the crystal's.", "An elastically stable crystal can still have unstable vibrations.", "The values leave out spin–orbit coupling."], "caution": "The crystal's structure or ground state is in some doubt; see the notes after the results.", "structure": {"cell": {"a": 5.32, "b": 6.436, "c": 4.072}, "sites": [["Os", "2a", 0, 0, 0], ["Te", "4g", 0.2224, 0.367, 0]], "relaxed_in": "r²SCAN", "starting_structure": "a calculated one from the Materials Cloud three-dimensional crystals database, as copied in the data set Massive Atomic Diversity"}, "values": {"bulk_modulus_GPa": 130, "shear_modulus_GPa": 85.4, "young_modulus_GPa": 210, "poisson_ratio": 0.23, "elastically_stable": true, "elastic_constants_GPa": {"C11": 197, "C12": 67.6, "C13": 95.2, "C22": 289, "C23": 55.9, "C33": 248, "C44": 61.8, "C55": 94.8, "C66": 115}, "density_g_per_cm3": 10.6, "hydrostatic_bulk_modulus_GPa": 129, "bulk_modulus_bounds_GPa": [129, 130], "shear_modulus_bounds_GPa": [82.1, 88.7], "universal_anisotropy_index": 0.41, "bulk_over_shear_modulus": 1.52, "young_moduli_along_x_y_z_GPa": [153, 264, 200], "linear_compressibilities_along_x_y_z_per_TPa": [3.18, 2.27, 2.3], "longitudinal_sound_speed_km_per_s": 4.79, "transverse_sound_speed_km_per_s": 2.84, "mean_sound_speed_km_per_s": 3.14, "debye_temperature_K": 328, "minimum_lattice_thermal_conductivity_W_per_m_K": 0.72}, "ground_state": {"method": "r²SCAN", "program": "dft", "energy_above_hull_meV_per_atom": 0, "magnetic_order": "none"}, "notes_on_the_results": {"notes": ["The remaining notes are on the crystal's structure and ground state.", "Without spin–orbit coupling, a narrow gap in r²SCAN of a compound of Sb, Te, Hg or Tl can be too wide as well as too narrow."]}, "run_times": {"this_property": ["r²SCAN relaxation in a fixed cell for the elastic constants, 6 runs (6 atoms, 360 k-points, 4 steps): 20 to 49 s each on 4 vCPUs, summing to 3.4 min."]}}